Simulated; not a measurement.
{"formula": "Mg9ZnIn2", "space_group": "P4/mmm", "property": "relaxed structure and formation energy", "method": {"name": "r²SCAN", "program": "dft", "known_error": "On alloys and other crystals with few anions or none in our tests, it missed measured formation enthalpies by 0.05 eV per atom and volumes by 1.5% on average. Its competing phases and elements may have used any of our builds. Put on one zero, their energies agreed within 0.13 meV per atom in nine of ten, but about one magnetic run in fifty ended in another state."}, "notes": ["A learned potential took the relaxation's first steps, and DFT finished it. No distortion of lower symmetry was looked for, except any that an order of spins or orbitals brings, so the crystal may be unstable against one.", "The hull is built from a list of measured and predicted phases of these elements, in the same method. Most of those were relaxed by a learned potential and then loosely by DFT, which in a few left the potential's cell as it was.", "The states at the Fermi level are averaged over about 0.1 eV.", "A label such as Mg1 counts that element's sites, in the structure's order.", "The formation energy is relative to hcp Mg, hcp Zn and tetragonal In.", "Our list of phases has no other structure of this formula, so none was compared."], "structure": {"cell": {"a": 4.411, "c": 13.186}, "sites": [["Mg", "1a", 0, 0, 0], ["Mg", "2e", 0, 0.5, 0.5], ["Mg", "2g", 0, 0, 0.3288], ["Mg", "4i", 0, 0.5, 0.1575], ["Zn", "1c", 0.5, 0.5, 0], ["In", "2h", 0.5, 0.5, 0.3292]], "relaxed_in": "r²SCAN", "before_relaxation": {"source": "a calculated one from the Alexandria database", "space_group": "P4/mmm", "cell": {"a": 4.446, "c": 13.312}, "sites": [["Mg", "1a", 0, 0, 0], ["Mg", "2e", 0, 0.5, 0.5], ["Mg", "2g", 0, 0, 0.3288], ["Mg", "4i", 0, 0.5, 0.1576], ["Zn", "1c", 0.5, 0.5, 0], ["In", "2h", 0.5, 0.5, 0.3286]]}}, "values": {"formation_energy_eV_per_atom": -0.071, "energy_above_hull_meV_per_atom": 24, "cohesive_energy_eV_per_atom": 1.88, "band_gap_eV": 0.0, "states_at_fermi_level_per_eV_per_atom": 0.39, "unenhanced_sommerfeld_coefficient_mJ_per_K2_per_mol_of_atoms": 0.92, "density_g_per_cm3": 3.33, "volume_Å3_per_atom": 21.38, "magnetic_order": "none", "dimensions_of_bonding": 3, "is_polar": false, "nearest_neighbours_Å": {"Mg–Mg": 3.03, "Mg–Zn": 3.03, "Mg–In": 3.12}, "neighbours": {"Mg1": "8 Mg at 3.03 Å and 4 Zn at 3.12 Å [cuboctahedron]", "Mg2": "8 Mg (4 at 3.12 and 4 at 3.16 Å) and 4 In at 3.15 Å [cuboctahedron]", "Mg3": "4 In at 3.12 Å and 8 Mg at 3.16 Å [cuboctahedron]", "Mg4": "8 Mg (2 at 3.03, 4 at 3.12 and 2 at 3.16 Å), 2 Zn at 3.03 Å and 2 In at 3.16 Å [cuboctahedron]", "Zn": "12 Mg (8 at 3.03 and 4 at 3.12 Å) [cuboctahedron]", "In": "12 Mg (4 at 3.12, 4 at 3.15 and 4 at 3.16 Å) [cuboctahedron]"}, "lowest_mixture_of_other_formulas": [{"formula": "Mg3In", "space_group": "Pm-3m", "share_of_atoms": 0.667, "formation_energy_eV_per_atom": -0.111, "structure_is_from": "the Materials Project"}, {"formula": "Mg", "share_of_atoms": 0.208}, {"formula": "MgZn2", "space_group": "P6_3/mmc", "share_of_atoms": 0.125, "formation_energy_eV_per_atom": -0.165, "structure_is_from": "the Materials Project"}], "energy_above_that_mixture_meV_per_atom": 24}, "notes_on_the_results": {"notes": ["The relaxed crystal is itself among the listed phases, one from Alexandria.", "No moments survive from a start with parallel spins."]}, "run_times": {"relaxation_and_ground_state": ["The learned potential PET-MAD, first guess at the structure, which DFT may not use (12 atoms): 9 s on 4 vCPUs (AMD EPYC).", "r²SCAN single point, 4 runs (12 atoms): from 10 s (128 k-points, light settings) to 22 s (384 k-points) on 4 vCPUs (AMD EPYC), summing to 61 s.", "r²SCAN relaxation (12 atoms, 144 k-points, 4 steps): 9 s on 16 vCPUs (AMD EPYC).", "r²SCAN single point with band energies (12 atoms, 243 k-points, bands at 111 k-points): 10 s on 16 vCPUs (AMD EPYC).", "Together these used 9.7 vCPU-minutes."]}}